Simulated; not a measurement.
{"formula": "ZnGaON", "space_group": "P3m1", "property": "relaxed structure and formation energy", "method": {"name": "r²SCAN", "program": "dft", "known_error": "On compounds other than oxides and halides in our tests, it missed measured formation enthalpies by 0.06 eV per atom and volumes by 1.6% on average. Its competing phases and elements may have used any of our builds. Put on one zero, their energies agreed within 0.13 meV per atom in nine of ten, but about one magnetic run in fifty ended in another state."}, "notes": ["A learned potential took the relaxation's first steps, and DFT finished it. No distortion of lower symmetry was looked for, except any that an order of spins or orbitals brings, so the crystal may be unstable against one.", "The hull is built from a list of measured and predicted phases of these elements, in the same method. Most of those were relaxed by a learned potential and then loosely by DFT, which in a few left the potential's cell as it was.", "A label such as Zn1 counts that element's sites, in the structure's order.", "The formation energy is relative to hcp Zn, α-Ga, O₂ molecules and N₂ molecules.", "The relaxed crystal is itself among the listed phases, one from the Materials Project.", "The gap of an oxide of Zn, Cd, In or tetravalent Sn in r²SCAN is often half the real one."], "caution": "Some of these results are doubtful; see the notes after them.", "values": {"formation_energy_eV_per_atom": -1.061, "energy_above_hull_meV_per_atom": 93, "cohesive_energy_eV_per_atom": 4.05, "band_gap_eV": 0.06, "gap_is_direct": true, "least_direct_gap_eV": 0.06, "density_g_per_cm3": 5.86, "volume_Å3_per_atom": 11.7, "magnetic_order": "none", "dimensions_of_bonding": 3, "is_polar": true, "nearest_neighbours_Å": {"Ga–O": 1.86, "Ga–N": 1.87, "Zn–N": 1.89, "Zn–O": 1.96}, "neighbours": {"Zn1": "1 O at 1.99 Å and 3 N at 2.04 Å [ZnON₃ tetrahedron]", "Zn2": "4 O (1 at 2.00 and 3 at 2.02 Å) [ZnO₄ tetrahedron, angles 105 to 114°]", "Zn3": "1 N at 1.89 Å and 3 O (2 at 1.97 and 1 at 2.15 Å) [ZnNO₃ tetrahedron, angles 100 to 117°]", "Zn4": "2 N at 1.96 Å and 2 O at 1.96 and 2.16 Å [ZnN₂O₂ tetrahedron, uneven bonds, angles 100 to 117°]", "Ga1": "3 O at 1.86 Å and 1 N at 1.96 Å [GaO₃N tetrahedron, angles 106 to 113°]", "Ga2": "4 N (3 at 1.91 and 1 at 1.95 Å) [GaN₄ tetrahedron]", "Ga3": "3 N (1 at 1.87 and 2 at 1.95 Å) and 1 O at 2.05 Å [GaN₃O tetrahedron, angles 107 to 113°]", "Ga4": "2 N at 1.87 and 1.97 Å and 2 O at 1.95 Å [GaN₂O₂ tetrahedron, angles 104 to 113°]", "O1": "4 Zn (3 at 1.96 and 1 at 1.99 Å)", "O2": "1 Zn at 2.00 Å and 3 Ga at 2.05 Å", "O3": "2 Ga at 1.95 Å and 2 Zn at 2.02 and 2.15 Å", "O4": "1 Ga at 1.86 Å and 3 Zn (2 at 1.97 and 1 at 2.16 Å)", "N1": "4 Ga (1 at 1.96 and 3 at 1.97 Å)", "N2": "3 Zn at 1.89 Å and 1 Ga at 1.95 Å", "N3": "2 Ga at 1.87 and 1.91 Å and 2 Zn at 1.96 Å", "N4": "3 Ga (1 at 1.87 and 2 at 1.95 Å) and 1 Zn at 2.04 Å"}, "shortest_distances_of_other_pairs_Å": {"Zn–Ga": 3.04, "Zn–Zn": 3.09, "Ga–Ga": 3.12}, "lowest_mixture_of_other_formulas": [{"formula": "GaN", "space_group": "P6_3mc", "share_of_atoms": 0.5, "formation_energy_eV_per_atom": -0.653, "structure_is_from": "the Materials Project"}, {"formula": "ZnO", "space_group": "P6_3mc", "share_of_atoms": 0.5, "formation_energy_eV_per_atom": -1.636, "structure_is_from": "the Materials Project"}], "energy_above_that_mixture_meV_per_atom": 84}, "structure": {"cell": {"a": 6.453, "c": 10.383}, "sites": [["Zn", "1a", 0, 0, 0], ["Zn", "1b", "1/3", "2/3", 0.2636], ["Zn", "3d", 0.495, 0.505, 0.5203], ["Zn", "3d", 0.8291, 0.1709, 0.7664], ["Ga", "1a", 0, 0, 0.5094], ["Ga", "1b", "1/3", "2/3", 0.7604], ["Ga", "3d", 0.5055, 0.4945, 0.0015], ["Ga", "3d", 0.8358, 0.1642, 0.2509], ["O", "1a", 0, 0, 0.8085], ["O", "1b", "1/3", "2/3", 0.0708], ["O", "3d", 0.5079, 0.4921, 0.3136], ["O", "3d", 0.8398, 0.1602, 0.5585], ["N", "1a", 0, 0, 0.3205], ["N", "1b", "1/3", "2/3", 0.5727], ["N", "3d", 0.4947, 0.5053, 0.8215], ["N", "3d", 0.83, 0.17, 0.0708]], "relaxed_in": "r²SCAN", "before_relaxation": {"source": "a calculated one from the Open Quantum Materials Database", "space_group": "P3m1", "cell": {"a": 6.476, "c": 10.413}, "sites": [["Zn", "1a", 0, 0, 0], ["Zn", "1b", "1/3", "2/3", 0.2632], ["Zn", "3d", 0.4946, 0.5054, 0.5197], ["Zn", "3d", 0.8286, 0.1714, 0.7658], ["Ga", "1a", 0, 0, 0.5094], ["Ga", "1b", "1/3", "2/3", 0.7608], ["Ga", "3d", 0.5057, 0.4943, 0.0012], ["Ga", "3d", 0.8361, 0.1639, 0.2507], ["O", "1a", 0, 0, 0.8078], ["O", "1b", "1/3", "2/3", 0.0701], ["O", "3d", 0.5079, 0.4921, 0.3141], ["O", "3d", 0.8397, 0.1603, 0.559], ["N", "1a", 0, 0, 0.3208], ["N", "1b", "1/3", "2/3", 0.5737], ["N", "3d", 0.4946, 0.5054, 0.8212], ["N", "3d", 0.8301, 0.1699, 0.0706]]}}, "notes_on_the_results": {"notes": ["With a gap as narrow as this crystal's, r²SCAN can put the wrong valley lowest, as it does in Ge.", "Through its 1 to 4 O and 0 to 3 N, each Zn shares corners with 3 to 7 Zn (Zn–O/N–Zn 100 to 115°) and 5 to 9 Ga. Through its 0 to 3 O and 1 to 4 N, each Ga shares corners with 5 to 9 Zn and 3 to 7 Ga (Ga–N/O–Ga 106 to 114°).", "The crystal lies 93 meV per atom above another structure of this formula, one from our own calculations in space group P3m1 too but with its atoms arranged differently. That structure has a formation energy of −1.154 eV per atom and 11.6 Å³ per atom, and is listed with 4 atoms in its primitive cell. On its own mesh of k-points, that structure's gap is 1.7 eV in r²SCAN.", "No lower state came from starting with parallel spins.", "The band gap is direct, at Γ. The valence bands are as high at A, to within 0.01 eV."]}, "run_times": {"relaxation_and_ground_state": ["The learned potential PET-MAD, first guess at the structure, which DFT may not use (32 atoms): 13 s on 4 vCPUs (Intel Xeon).", "r²SCAN single point (32 atoms, 36 k-points, spin-polarised): 39 s on 4 vCPUs (AMD EPYC).", "r²SCAN single point, 4 runs (32 atoms): from 12 s (144 k-points, light settings) to 42 s (144 k-points, spin-polarised, light settings) on 16 vCPUs, summing to 96 s.", "r²SCAN relaxation (32 atoms, 144 k-points, 4 steps): 20 s on 16 vCPUs (AMD EPYC).", "r²SCAN single point with band energies, 2 runs (32 atoms, 144 k-points): 20 s (bands at 17 k-points) and 39 s (bands at 103 k-points) on 16 vCPUs (AMD EPYC).", "Together these used 50 vCPU-minutes."]}}